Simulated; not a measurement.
{"formula": "Zn2SiS4", "space_group": "I-42m", "property": "electronic permittivity and Born charges", "method": {"name": "HSE06 perturbation theory, with the ions held, on the structure from r²SCAN", "program": "dft", "known_error": "In our tests of HSE06 on 19 crystals without moments, the electronic permittivity was typically 2% from the measured one, and at worst 35% too low."}, "notes": ["The indices and the reflectance, at normal incidence, hold well below the gap and above the vibrations, and the polarisability is by Clausius and Mossotti's relation. A single permittivity is a mean over directions, and the single index and the reflectance follow from the mean electronic permittivity. The principal indices are listed lowest first, and the birefringence is their spread.", "Tensors have x along a and y in the plane of a and b, and a Born tensor is that of the atom at its site's listed position, with a row for each direction of the field.", "The structure's stability wasn't tested in HSE06.", "The remaining notes are on the crystal's structure and ground state.", "The gap in r²SCAN is typically 20 to 30% too narrow, by our tests."], "caution": "Some of these results are doubtful; see the notes after them.", "structure": {"cell": {"a": 5.47, "c": 9.676}, "sites": [["Zn", "4d", 0, 0.5, 0.25], ["Si", "2a", 0, 0, 0], ["S", "8i", 0.2352, 0.2352, 0.1146]], "relaxed_in": "r²SCAN", "starting_structure": "a calculated one, made by putting other elements into a structure from the Materials Project or the Crystallography Open Database and relaxing it with the learned potential PET-OMat"}, "values": {"electronic_permittivity": 4.9, "refractive_index": 2.21, "principal_refractive_indices": [2.209, 2.209, 2.226], "birefringence": 0.017, "reflectance_below_the_gap": 0.143, "electronic_polarisability_Å3_per_formula_unit": 19.5, "electronic_permittivity_tensor": [[4.88, 0, 0], [0, 4.88, 0], [0, 0, 4.95]], "born_charges_e": [{"site": "Zn", "mean": 2.07, "tensor": [[2.12, 0.34, 0], [-0.34, 2.12, 0], [0, 0, 1.98]]}, {"site": "Si", "mean": 2.83, "tensor": [[2.65, 0, 0], [0, 2.65, 0], [0, 0, 3.17]]}, {"site": "S", "mean": -1.74, "tensor": [[-1.72, 0.13, -0.47], [0.13, -1.72, -0.47], [-0.52, -0.52, -1.78]]}]}, "ground_state": {"method": "r²SCAN", "program": "dft", "energy_above_hull_meV_per_atom": 5, "magnetic_order": "none"}, "notes_on_the_results": {"notes": ["Those differ slightly, which adds to the error of any difference between the runs, and can by itself fail a check.", "The field's first k-mesh was too coarse, so HSE06's response is from a finer one."]}, "run_times": {"this_property": ["HSE06 single point (7 atoms, 16 k-points): 6 s on 16 vCPUs (AMD EPYC).", "HSE06 DFPT permittivity and Born charges with their ground state (7 atoms, 16 k-points): 2.4 min on 16 vCPUs (AMD EPYC).", "HSE06 DFPT permittivity and Born charges with their ground state (7 atoms, 75 k-points, further k-points of its own for the field's response): 55 s on 16 vCPUs (AMD EPYC).", "Together these used 54 vCPU-minutes."]}}